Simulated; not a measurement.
{"formula": "Th7Pb", "space_group": "Fm-3m", "property": "relaxed structure and formation energy", "method": {"name": "r²SCAN", "program": "our DFT code", "known_error": "On alloys and other crystals with few anions or none in our tests, it missed measured formation enthalpies by 0.05 eV per atom and volumes by 1.5% on average. Its competing phases and elements may have used any of our builds. Put on one zero, their energies agreed within 0.13 meV per atom in nine of ten, but about one magnetic run in fifty ended in another state."}, "notes": ["A learned potential took the relaxation's first steps, and DFT finished it. No distortion of lower symmetry was looked for, except any that an order of spins or orbitals brings, so the crystal may be unstable against one.", "The values with spin–orbit coupling rest on a further run, with no atom moved. All the others leave it out. In our tests on ThN and ThTe, the coupling raised the formation energy by 0.01 eV per atom in our DFT code, but by 0.06 and 0.03 in VASP.", "The hull is built from a list of measured and predicted phases of these elements, in the same method. Most of those were relaxed by a learned potential and then loosely by DFT, which in a few left the potential's cell as it was.", "In our tests the cohesive energies of Th to Cm missed by up to 1 eV per atom.", "Without spin–orbit coupling, which lowers free atoms of Tl, Pb, Bi and Po, the cohesive energy is too high.", "The states at the Fermi level are averaged over about 0.1 eV.", "A label such as Th1 counts that element's sites, in the structure's order.", "The formation energy is relative to fcc Th and fcc Pb.", "Our list of phases has no other structure of this formula, so none was compared.", "Thorium has no stable isotope, so this crystal is radioactive."], "values": {"formation_energy_eV_per_atom": -0.097, "energy_above_hull_meV_per_atom": 44, "cohesive_energy_eV_per_atom": 5.65, "band_gap_eV": 0.0, "states_at_fermi_level_per_eV_per_atom": 1.42, "unenhanced_sommerfeld_coefficient_mJ_per_K2_per_mol_of_atoms": 3.34, "density_g_per_cm3": 12.18, "volume_Å3_per_atom": 31.2, "magnetic_order": "none", "formation_energy_with_spin_orbit_eV_per_atom": -0.094, "band_gap_with_spin_orbit_eV": 0.0, "states_at_fermi_level_with_spin_orbit_per_eV_per_atom": 1.38, "dimensions_of_bonding": 3, "is_polar": false, "nearest_neighbours_Å": {"Th–Pb": 3.53, "Th–Th": 3.53}, "neighbours": {"Th1": "12 Th at 3.53 Å [cuboctahedron]", "Th2": "10 Th at 3.53 Å and 2 Pb at 3.53 Å [cuboctahedron]", "Pb": "12 Th at 3.53 Å [cuboctahedron]"}, "lowest_mixture_of_other_formulas": [{"formula": "Th", "share_of_atoms": 0.719}, {"formula": "Th5Pb4", "space_group": "P6_3/mcm", "share_of_atoms": 0.281, "formation_energy_eV_per_atom": -0.502, "structure_is_from": "the Materials Project"}], "energy_above_that_mixture_meV_per_atom": 44}, "structure": {"cell": {"a": 9.995}, "sites": [["Th", "4a", 0, 0, 0], ["Th", "24d", 0, 0.25, 0.25], ["Pb", "4b", 0.5, 0.5, 0.5]], "relaxed_in": "r²SCAN", "before_relaxation": {"source": "a calculated one from the Alexandria database", "space_group": "Fm-3m", "cell": {"a": 10.016}, "sites": [["Th", "4a", 0, 0, 0], ["Th", "24d", 0, 0.25, 0.25], ["Pb", "4b", 0.5, 0.5, 0.5]]}}, "notes_on_the_results": {"notes": ["The relaxed crystal is itself among the listed phases, one from Alexandria.", "No lower state came from starting with parallel or opposed spins. The first, coarse run had moments, which died in the relaxation."]}, "run_times": {"relaxation_and_ground_state": ["The learned potential PET-MAD, first guess at the structure, which DFT may not use (8 atoms): 10 s on 4 vCPUs (AMD EPYC).", "Our DFT code, r²SCAN single point, 11 runs (8 atoms): from 9 s (5×5×5 k-mesh, light settings) to 33 s (5×5×5 k-mesh, spin-polarised, light settings) on 4 vCPUs (Intel Xeon), summing to 3.3 min.", "Our DFT code, r²SCAN single point (16 atoms, 64 k-points, spin-polarised, light settings): 27 s on 16 vCPUs (Intel Xeon).", "Our DFT code, r²SCAN relaxation, 2 runs (8 atoms, 6×6×6 k-mesh, spin-polarised, 4 steps): 16 to 21 s each on 16 vCPUs (Intel Xeon).", "Our DFT code, r²SCAN single point with band energies (8 atoms, 6×6×6 k-mesh, bands at 45 k-points): 32 s on 4 vCPUs (Intel Xeon).", "Our DFT code, r²SCAN single point with density of states (8 atoms, 4×4×4 k-mesh, 8×8×8 k-mesh for the density of states): 17 s on 4 vCPUs (Intel Xeon).", "Our DFT code, r²SCAN+SOC single point with density of states (8 atoms, 4×4×4 k-mesh, 8×8×8 k-mesh for the density of states): 18 s on 16 vCPUs (Intel Xeon).", "Together these used 39 vCPU-minutes."]}}